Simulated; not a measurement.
{"compound": "Ga(C8H13O3)3", "formula": "C24H39GaO9", "g_per_mol": 541.3, "ligands_with_charges_guessed_from_their_bond_lengths": {"C8H13O3": "CC([O-])=CC(=O)OC(C)(C)C, bound by 2 O in the start"}, "crystal": "This packing is hypothetical. The start is the measured structure of Al(C8H13O3)3 (at 153 K, Dharmaprakash et al., 2006, doi:10.1107/S1600536806003242; COD 2208303), with its Al replaced by Ga. A real crystal of the compound, if there is one, may pack or join in another way, which would probably make it less volatile. As it's used here, it's in P2_1/c and is made of molecules, with 4 C24H39GaO9 in a primitive cell.", "method": "Plane-wave PAW DFT in VASP 6.6.1, at 520 eV, without spin–orbit coupling. rev-vdW-DF2 relaxed the crystal, with its cell and in its starting symmetry unless a mode at Γ proved clearly unstable, and the free molecule. r²SCAN-D4, r²SCAN+rVV10 and, in all but the dearest crystals, PBE0-D4 are single points on those structures. The compound is taken to stay this crystal and to evaporate whole: melting, other crystal forms, the loss of a ligand and decomposition weren't calculated, so a value doesn't show that it can be sublimed. Each molecule is in a cube that keeps it over 9 Å from its images, with a dipole correction. The crystal's k-mesh is 2×1×1 for its energies, in a primitive cell of 9.4×16.0×17.6 Å, and repeats over at least 10.5 Å for its relaxation. PBE0's exact exchange is cut off at 7 Å in both phases. No larger or smaller molecule was tried in the vapour. Its vibrations weren't calculated, so it has no vapour pressure, and the crystal's stability is untested.", "known_errors": ["In a check against measurements, rev-vdW-DF2 met our marks for enthalpies and temperatures, but missed our mark for changes between like compounds. They're mostly halides, carbonyls, cyclopentadienyls and β-diketonates, with no amide or alkoxide. Some vibrations, single points and gases' shapes were redone after its first scores.", "On 69 measured crystals the enthalpy's mean error was 13% in rev-vdW-DF2, 13% in r²SCAN-D4, 19% in r²SCAN+rVV10 and 11% in PBE0-D4, with biases of +8%, +3%, +17% and +3%. Part of that is the measurements', as two of one compound differ by 13% on average, in the 39 that have several. In rev-vdW-DF2 the change between 92 like pairs was off by 14 kJ/mol (81% of its mean size), with the right sign in 40 of the 53 changes of 10 kJ/mol or more.", "On 29, the kelvins at which a measured pressure is reached were off by 8%, 12%, 8% and 12%, in that order of methods, and the pressures by a mean 1.0, 1.6, 1.0 and 1.7 powers of ten. For the 16 metal-organics, hypothetical packings included, log10 of the calculated pressure over the measured one averaged +1.2, +1.9, +0.1 and +2.4, and 9 M(acac)3's entropies of sublimation were 12 to 20% too high, which r²SCAN+rVV10's high enthalpies offset.", "Hypothetical packings were off by 24% in 25 enthalpies and 15% in 6 temperatures, in rev-vdW-DF2. The worst temperature, ZrBr4's, was off by -44%.", "A second DFT program, our DFT code, repeated 44 early crystals' static energies on the same structures. It differed by a mean 1.5% in r²SCAN+rVV10, but was always lower in rev-vdW-DF2: by 4 to 7% for compounds with carbon, and by up to 18% for halides.", "In small crystals, 680 eV (six tested) or finer grids (five) moved the static energies by 0.6% at most. Another 3 Å on the least vacuum and the mesh's least repeat (eleven) moved them by up to 0.3%, or 2% in SbI3. A larger cell for the vibrations moved six crystals' entropies by up to 1.6%, and their lowest optical modes by up to 7%, but in 39 whose first cell had forces of over 0.04 eV/Å it moved the entropy by up to 6%, and in 17 of those a low mode by 10 to 58%. ", "For a random 30 early molecules of over 35 atoms, a longer search of the gas's shapes, from another seed, gained at most 0.6 kJ/mol (0.3% of the static energy). "], "spin": {"net_unpaired_electrons": "0", "about": "No other spin of the crystal's own molecule was calculated."}, "sublimation": [{"change": "Ga(C8H13O3)3, crystal → Ga(C8H13O3)3, gas", "static_energy_kJ_per_mol": {"rev-vdW-DF2": 162.0, "r²SCAN-D4": 144.6, "r²SCAN+rVV10": 168.9, "PBE0-D4": 137.0, "range": "31.9 kJ/mol, 21% of their mean size"}, "enthalpy_at_298_K_kJ_per_mol_guessed_as_2RT_less": {"rev-vdW-DF2": 157.0, "r²SCAN-D4": 139.7, "r²SCAN+rVV10": 164.0, "PBE0-D4": 132.1, "range": "31.9 kJ/mol, 22% of their mean size"}}], "parts_of_the_first_static_energy_kJ_per_mol": {"parting_the_rigid_molecules_in_rev-vdW-DF2": 174.4, "their_relaxing_in_the_gas_in_rev-vdW-DF2": -12.4, "the_D4_term_of_r²SCAN-D4": 105.1, "the_D4_term_of_PBE0-D4": 169.7}, "in_rev-vdW-DF2": {"mean_bonds_Å": {"relaxed_crystal": {"Ga–O": 1.98}, "gas": {"Ga–O": 1.979}}, "crystal": {"density_g_per_cm3": 1.382, "short_contacts_between_molecules_Å": {"H···H": 2.03, "C···H": 2.72, "O···H": 2.49}, "space_group": "P2_1/c", "hall_symbol": "-P 2ybc", "cell_Å_and_degrees": [9.449, 15.984, 18.191, 90.0, 108.706, 90.0], "fractional_sites": "Ga 0.4316 0.2546 0.1322; O 0.6546 0.4108 0.3184; O 0.6538 0.0292 0.2038; O 0.7075 0.3166 0.0009; O 0.5684 0.3335 0.2086; O 0.5522 0.1587 0.1902; O 0.5887 0.2608 0.0795; O 0.3044 0.2443 0.1980; O 0.3100 0.1793 0.0519; O 0.3203 0.3484 0.0725; C 0.5604 0.3531 0.2749; C 0.5573 0.0865 0.1617; C 0.5915 0.3146 0.0285; C 0.4583 0.3191 0.3095; C 0.4672 0.0582 0.0876; C 0.4802 0.3759 0.9958; C 0.3398 0.2673 0.2704; C 0.3495 0.1042 0.0388; C 0.3533 0.3877 0.0177; C 0.2376 0.2340 0.3122; C 0.2518 0.0663 0.9641; C 0.2378 0.4504 0.9738; C 0.8558 0.5063 0.3614; C 0.7453 0.4817 0.2192; C 0.8933 0.3664 0.3070; C 0.6671 0.0694 0.3375; C 0.8619 0.1197 0.2775; C 0.8422 0.9678 0.3080; C 0.9152 0.2782 0.1190; C 0.7989 0.1702 0.0152; C 0.9428 0.2913 0.9871; C 0.7882 0.4406 0.2992; C 0.7563 0.0493 0.2831; C 0.8418 0.2618 0.0325; H 0.4722 0.3368 0.3692; H 0.4838 0.9942 0.0716; H 0.4958 0.4154 0.9501; H 0.1223 0.2551 0.2824; H 0.2717 0.2533 0.3734; H 0.2366 0.1652 0.3092; H 0.1341 0.0738 0.9607; H 0.2765 0.9999 0.9586; H 0.2664 0.1005 0.9143; H 0.1531 0.4174 0.9264; H 0.2866 0.5005 0.9483; H 0.1808 0.4774 0.0123; H 0.8743 0.4802 0.4198; H 0.7829 0.5615 0.3538; H 0.9642 0.5266 0.3570; H 0.7046 0.4364 0.1719; H 0.6587 0.5296 0.2141; H 0.8449 0.5134 0.2135; H 0.9194 0.3380 0.3650; H 0.9990 0.3877 0.3000; H 0.8441 0.3189 0.2626; H 0.6017 0.1271 0.3212; H 0.7446 0.0777 0.3967; H 0.5926 0.0166 0.3384; H 0.9134 0.1051 0.2325; H 0.9519 0.1257 0.3335; H 0.8034 0.1798 0.2637; H 0.9277 0.9765 0.3651; H 0.8987 0.9498 0.2660; H 0.7681 0.9167 0.3130; H 0.9275 0.3461 0.1300; H 0.0280 0.2506 0.1376; H 0.8496 0.2515 0.1532; H 0.7259 0.1482 0.0476; H 0.9021 0.1324 0.0325; H 0.7420 0.1604 0.9527; H 0.8858 0.2841 0.9244; H 0.0473 0.2549 0.0042; H 0.9726 0.3576 0.9997"}, "gas": {"Ga(C8H13O3)3": {"search": "The learned potential OrbMol-v2 relaxed 40 shaken starts, with any groups turned, and no other isomer tried. DFT relaxed the shape that it has in the crystal's start, and the potential's lowest. The second ended lower, by 0.3 kJ/mol.", "ligand_atoms_at_bonding_distance": "Ga has 6 O", "dipole_D": 3.71, "structure_Å": "Ga -0.552 -0.360 -1.032; O 1.934 3.005 -0.941; O -2.750 0.701 2.366; O 2.116 -2.858 1.006; O 0.942 0.972 -0.805; O -1.364 0.530 0.582; O 0.465 -1.474 0.303; O -1.545 0.852 -2.181; O -1.949 -1.710 -1.072; O 0.406 -1.156 -2.523; C 0.897 2.180 -1.196; C -2.320 0.047 1.266; C 1.472 -2.195 0.022; C -0.163 2.793 -1.909; C -3.026 -1.150 0.996; C 2.024 -2.402 -1.266; C -1.287 2.109 -2.362; C -2.816 -1.933 -0.136; C 1.466 -1.897 -2.437; C -2.337 2.846 -3.151; C -3.652 -3.167 -0.352; C 2.107 -2.212 -3.763; C 3.839 1.434 -1.081; C 2.842 2.082 1.166; C 4.023 3.794 -0.241; C -2.404 3.054 1.690; C -0.701 1.846 3.142; C -3.001 2.336 4.022; C 1.745 -1.393 2.964; C 0.240 -3.395 2.526; C 2.661 -3.727 3.110; C 3.166 2.531 -0.258; C -2.177 2.007 2.780; C 1.651 -2.816 2.417; H -0.052 3.849 -2.148; H -3.806 -1.434 1.700; H 2.907 -3.035 -1.330; H -2.080 3.900 -3.309; H -3.300 2.780 -2.619; H -2.474 2.350 -4.124; H -4.394 -3.315 0.443; H -2.991 -4.046 -0.405; H -4.164 -3.091 -1.324; H 1.366 -2.698 -4.417; H 2.986 -2.860 -3.660; H 2.401 -1.271 -4.254; H 3.966 1.765 -2.123; H 3.263 0.500 -1.069; H 4.839 1.236 -0.663; H 3.783 1.900 1.709; H 2.288 2.871 1.698; H 2.248 1.161 1.172; H 4.220 4.141 -1.266; H 4.985 3.586 0.251; H 3.514 4.599 0.309; H -1.785 2.865 0.804; H -2.150 4.049 2.091; H -3.464 3.068 1.393; H -0.573 1.030 3.869; H -0.341 2.778 3.607; H -0.091 1.636 2.256; H -2.674 3.297 4.444; H -2.877 1.554 4.786; H -4.069 2.408 3.768; H 2.754 -0.986 2.794; H 1.563 -1.413 4.050; H 1.007 -0.732 2.495; H -0.511 -2.734 2.075; H -0.008 -3.535 3.590; H 0.195 -4.379 2.034; H 2.621 -4.741 2.685; H 2.434 -3.787 4.184; H 3.681 -3.336 2.986"}}}, "run_times": ["r²SCAN single point on a molecule, to choose its spin, in VASP (73 atoms): 58 s on 32 vCPUs (AMD EPYC).", "rev-vdW-DF2 relaxation of a crystal and its cell in VASP (292 atoms): 6,718 s on 32 vCPUs (Intel Xeon).", "single points on a crystal, up to r²SCAN+rVV10, in VASP (292 atoms): 1,009 s on 32 vCPUs (AMD EPYC).", "single points on a crystal, up to PBE0, in VASP (292 atoms): 4,811 s on 32 vCPUs (Intel Xeon).", "rev-vdW-DF2 single point on a molecule in its crystal's shape, in VASP (73 atoms): 164 s on 32 vCPUs (AMD EPYC).", "a search of a molecule's shapes, with the learned potential OrbMol-v2 (73 atoms): 280 s on 8 vCPUs (Intel Xeon).", "rev-vdW-DF2 relaxation of a molecule in VASP, 2 runs (73 atoms): 933 to 1,769 s each on 32 vCPUs (AMD EPYC, Intel Xeon).", "single points on a molecule, up to r²SCAN+rVV10, in VASP (73 atoms): 673 s on 32 vCPUs (Intel Xeon).", "single points on a molecule, up to PBE0, in VASP (73 atoms): 2,363 s on 32 vCPUs (Intel Xeon)."]}